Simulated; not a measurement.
{"formula": "Sr3LaMn2Ti2O12", "space_group": "P1", "property": "electric field gradients and quadrupole couplings", "method": {"name": "r²SCAN+U (U = 1.7 eV on Mn and 1.4 eV on Ti)", "program": "dft", "known_error": "In our tests on 74 crystals, none a known magnet or with a U, 83 quadrupole couplings lay typically 10% from the measured ones, but small ones can be far off, and in four salts with nearly degenerate d orbitals Fe's Mössbauer splittings were mostly 1.6 to 3 times too large."}, "notes": ["The gradients are for atoms at rest. Vzz is the tensor's principal value of largest size. A coupling is the size of eQVzz/h, for the isotope's tabulated quadrupole moment Q (Stone, IAEA, INDC(NDS)-0833, 2021). A site's number counts its element's sites in the structure's order.", "The gradients are those of the magnetic state, whose order, uneven filling of the orbitals or slight distortion can give a site a gradient or an asymmetry that the structure's symmetry forbids. Where it makes a site's atoms differ, the largest is given. An NQR line leaves out the hyperfine field of that order, which would split it.", "The remaining notes are on the crystal's structure and ground state.", "In our tests on oxides, the gap in r²SCAN with a U missed measured ones by 0.5 eV on average, and was about as often too wide as too narrow.", "r²SCAN+U can choose the wrong magnetic order, or give one to a crystal that really has none."], "caution": "Some of these results are doubtful; see the notes after them.", "structure": {"cell": {"a": 5.432, "b": 5.53, "c": 9.45, "alpha": 74.76, "beta": 73.45, "gamma": 60.73}, "sites": [["Sr", "1a", 0, 0, 0], ["Sr", "1a", 0.2491, 0.2543, 0.2511], ["Sr", "1a", 0.7498, 0.7519, 0.7455], ["La", "1a", 0.4994, 0.5058, 0.4966], ["Mn", "1a", 0.1235, 0.1271, 0.6229], ["Mn", "1a", 0.8724, 0.8827, 0.3745], ["Ti", "1a", 0.3743, 0.3755, 0.871], ["Ti", "1a", 0.6243, 0.6287, 0.1221], ["O", "1a", 0.014, 0.5139, 0.014], ["O", "1a", 0.0572, 0.9756, 0.4846], ["O", "1a", 0.2043, 0.2622, 0.7608], ["O", "1a", 0.2313, 0.7418, 0.2407], ["O", "1a", 0.2707, 0.7248, 0.7478], ["O", "1a", 0.5017, 0.9928, 0.9986], ["O", "1a", 0.5138, 0.0403, 0.5105], ["O", "1a", 0.5438, 0.477, 0.9903], ["O", "1a", 0.7013, 0.7793, 0.2677], ["O", "1a", 0.7381, 0.23, 0.7297], ["O", "1a", 0.749, 0.2656, 0.2568], ["O", "1a", 0.9784, 0.5251, 0.4941]], "relaxed_in": "r²SCAN+U (U = 1.7 eV on Mn and 1.4 eV on Ti)", "starting_structure": "a calculated one from the Materials Project"}, "values": {"sites": {"Sr1": {"Vzz_1e21_V_per_m2": 2.64, "asymmetry": 0.89, "isotope": "87Sr", "quadrupole_coupling_size_MHz": 19.4, "highest_NQR_line_MHz": 3.02}, "Sr2": {"Vzz_1e21_V_per_m2": -2.37, "asymmetry": 0.52, "isotope": "87Sr", "quadrupole_coupling_size_MHz": 17.5, "highest_NQR_line_MHz": 2.85}, "Sr3": {"Vzz_1e21_V_per_m2": -1.91, "asymmetry": 0.58, "isotope": "87Sr", "quadrupole_coupling_size_MHz": 14.1, "highest_NQR_line_MHz": 2.28}, "La": {"Vzz_1e21_V_per_m2": 5.47, "asymmetry": 0.78, "isotope": "139La", "quadrupole_coupling_size_MHz": 27.2, "highest_NQR_line_MHz": 5.46}, "Mn1": {"Vzz_1e21_V_per_m2": -3.94, "asymmetry": 0.4, "Vzz_axis": "towards a neighbouring O", "isotope": "55Mn", "quadrupole_coupling_size_MHz": 31.5, "highest_NQR_line_MHz": 9.17}, "Mn2": {"Vzz_1e21_V_per_m2": -1.8, "asymmetry": 0.27, "Vzz_axis": "towards a neighbouring O", "isotope": "55Mn", "quadrupole_coupling_size_MHz": 14.3, "highest_NQR_line_MHz": 4.24}, "Ti1": {"Vzz_1e21_V_per_m2": -1.18, "asymmetry": 0.43, "isotope": "49Ti", "quadrupole_coupling_size_MHz": 7.02, "highest_NQR_line_MHz": 1.48}, "Ti2": {"Vzz_1e21_V_per_m2": 0.67, "asymmetry": 0.48, "isotope": "49Ti", "quadrupole_coupling_size_MHz": 4.0, "highest_NQR_line_MHz": 0.835}, "O1": {"Vzz_1e21_V_per_m2": 2.36, "asymmetry": 0.2, "isotope": "17O", "quadrupole_coupling_size_MHz": 1.46, "highest_NQR_line_MHz": 0.435}, "O2": {"Vzz_1e21_V_per_m2": 8.5, "asymmetry": 0.31, "isotope": "17O", "quadrupole_coupling_size_MHz": 5.26, "highest_NQR_line_MHz": 1.55}, "O3": {"Vzz_1e21_V_per_m2": 5.58, "asymmetry": 0.2, "isotope": "17O", "quadrupole_coupling_size_MHz": 3.45, "highest_NQR_line_MHz": 1.03}, "O4": {"Vzz_1e21_V_per_m2": 6.5, "asymmetry": 0.23, "isotope": "17O", "quadrupole_coupling_size_MHz": 4.02, "highest_NQR_line_MHz": 1.19}, "O5": {"Vzz_1e21_V_per_m2": 2.04, "asymmetry": 0.57, "isotope": "17O", "quadrupole_coupling_size_MHz": 1.26, "highest_NQR_line_MHz": 0.359}, "O6": {"Vzz_1e21_V_per_m2": 2.0, "asymmetry": 0.17, "isotope": "17O", "quadrupole_coupling_size_MHz": 1.24, "highest_NQR_line_MHz": 0.37}, "O7": {"Vzz_1e21_V_per_m2": 8.83, "asymmetry": 0.29, "isotope": "17O", "quadrupole_coupling_size_MHz": 5.47, "highest_NQR_line_MHz": 1.61}, "O8": {"Vzz_1e21_V_per_m2": 2.37, "asymmetry": 0.06, "isotope": "17O", "quadrupole_coupling_size_MHz": 1.47, "highest_NQR_line_MHz": 0.439}, "O9": {"Vzz_1e21_V_per_m2": 6.93, "asymmetry": 0.28, "isotope": "17O", "quadrupole_coupling_size_MHz": 4.29, "highest_NQR_line_MHz": 1.27}, "O10": {"Vzz_1e21_V_per_m2": 5.38, "asymmetry": 0.35, "isotope": "17O", "quadrupole_coupling_size_MHz": 3.33, "highest_NQR_line_MHz": 0.976}, "O11": {"Vzz_1e21_V_per_m2": 5.0, "asymmetry": 0.29, "isotope": "17O", "quadrupole_coupling_size_MHz": 3.1, "highest_NQR_line_MHz": 0.914}, "O12": {"Vzz_1e21_V_per_m2": 10.4, "asymmetry": 0.23, "isotope": "17O", "quadrupole_coupling_size_MHz": 6.45, "highest_NQR_line_MHz": 1.91}}}, "ground_state": {"method": "r²SCAN+U", "program": "dft", "energy_above_hull_meV_per_atom": 10, "magnetic_order": "antiferromagnetic"}, "notes_on_the_results": {"notes": ["By Löwdin's projections, Mn1's d orbitals hold 5.03 electrons, and dxy + dx²−y² − (dxz + dyz)/2 − dz² is −0.36, with z along the axis of Vzz; Mn2's d orbitals hold 4.99 electrons, and dxy + dx²−y² − (dxz + dyz)/2 − dz² is −0.10, with z along the axis of Vzz. These counts move charge from anions to cations, so they compare only between sites with like neighbours, and to about 0.03 electron. A positive imbalance makes Vzz more positive, but uneven p orbitals, which aren't counted, often outweigh it.", "Where the asymmetry is near 1, Vzz's sign and axis say little.", "The remaining notes are on the crystal's structure and ground state.", "The crystal's relaxation began in space group Cm with 20 atoms in the primitive cell, and didn't keep that symmetry.", "The pattern of the opposed spins is in doubt, since the order that was lowest in rougher runs seems to lack a change of structure by which the ground state gained.", "The electrons with a U may settle in several states, and this is the lowest that a search found in this cell."]}, "run_times": {"this_property": ["r²SCAN+U single point with electric field gradients (40 atoms, 96 k-points, spin-polarised): 3.8 min on 16 vCPUs (AMD EPYC).", "r²SCAN+U single point (40 atoms, 96 k-points, spin-polarised): 6.0 min on 16 vCPUs (AMD EPYC).", "Together these used 2.6 vCPU-hours."]}}